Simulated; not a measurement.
{"formula": "TlAgPbAs2S5", "space_group": "P-1", "property": "relaxed structure and formation energy", "method": {"name": "r²SCAN+rVV10", "program": "dft"}, "notes": ["A learned potential took the relaxation's first steps, and DFT finished it. No distortion of lower symmetry was looked for, except any that an order of spins or orbitals brings, so the crystal may be unstable against one.", "The values with spin–orbit coupling rest on a further run, with no atom moved. All the others leave it out. In our tests on four compounds of Pb, formation energies lay 0.12 eV per atom below measured enthalpies on average without the coupling, and 0.03 below with it.", "The hull is built from a list of measured and predicted phases of these elements, in the same method. Most of those were relaxed by a learned potential and then loosely by DFT, which in a few left the potential's cell as it was.", "In our tests the cohesive energies of 22 transition metals missed by 0.4 eV per atom on average, and a compound carries its elements' errors in proportion.", "Without spin–orbit coupling, which lowers free atoms of Tl, Pb, Bi and Po, the cohesive energy is too high.", "A label such as As1 counts that element's sites, in the structure's order.", "Our list of phases has no other structure of this formula, so none was compared.", "r²SCAN+rVV10 puts Cu's and Ag's filled d levels too high, so such a compound's gap is typically 0.6 to 1.1 eV too narrow, and can close."], "structure": {"cell": {"a": 7.838, "b": 8.058, "c": 9.126, "alpha": 64.81, "beta": 74.83, "gamma": 66.86}, "sites": [["Tl", "2i", 0.1973, 0.3558, 0.3671], ["Ag", "2i", 0.3931, 0.7433, 0.4092], ["Pb", "2i", 0.2527, 0.0358, 0.906], ["As", "2i", 0.0459, 0.8835, 0.6923], ["As", "2i", 0.391, 0.4651, 0.8638], ["S", "2i", 0.1206, 0.8457, 0.2543], ["S", "2i", 0.1283, 0.6783, 0.9524], ["S", "2i", 0.2802, 0.4287, 0.6786], ["S", "2i", 0.3199, 0.9363, 0.5887], ["S", "2i", 0.3701, 0.2, 0.0841]], "relaxed_in": "r²SCAN+rVV10", "before_relaxation": {"source": "a calculated one from the Materials Project", "space_group": "P-1", "cell": {"a": 8.1, "b": 8.22, "c": 9.282, "alpha": 64.92, "beta": 75.56, "gamma": 65.54}, "sites": [["Tl", "2i", 0.1959, 0.3538, 0.3642], ["Ag", "2i", 0.3903, 0.744, 0.4127], ["Pb", "2i", 0.2514, 0.0405, 0.9073], ["As", "2i", 0.0507, 0.8834, 0.6915], ["As", "2i", 0.3893, 0.4546, 0.8729], ["S", "2i", 0.1219, 0.8489, 0.2526], ["S", "2i", 0.1319, 0.6779, 0.951], ["S", "2i", 0.2878, 0.4197, 0.6832], ["S", "2i", 0.3166, 0.9347, 0.5917], ["S", "2i", 0.3691, 0.1916, 0.0895]]}}, "values": {"formation_energy_eV_per_atom": -0.348, "energy_above_hull_meV_per_atom": 0, "cohesive_energy_eV_per_atom": 3.36, "band_gap_eV": 1.63, "gap_is_direct": false, "least_direct_gap_eV": 1.84, "density_g_per_cm3": 5.78, "volume_Å3_per_atom": 23.83, "magnetic_order": "none", "formation_energy_with_spin_orbit_eV_per_atom": -0.307, "band_gap_with_spin_orbit_eV": 1.54, "least_direct_gap_with_spin_orbit_eV": 1.74, "dimensions_of_bonding": 3, "is_polar": false, "nearest_neighbours_Å": {"As–S": 2.24, "Ag–S": 2.49, "Pb–S": 2.82, "Tl–S": 3.01}, "neighbours": {"Tl": "7 S at 3.01 to 3.61 Å and 1 As at 3.46 Å [1 more As at 3.80 Å]", "Ag": "4 S (3 at 2.49 to 2.54 and 1 at 2.93 Å) [AgS₄, with angles of 92 to 123°]", "Pb": "8 S at 2.82 to 3.32 Å", "As1": "3 S (2 at 2.24 and 1 at 2.33 Å) and 1 Tl at 3.46 Å", "As2": "3 S (1 at 2.25, 1 at 2.26 and 1 at 2.32 Å) [AsS₃ trigonal pyramid]", "S1": "1 As at 2.24 Å, 1 Ag at 2.54 Å (As–S–Ag 97°), 2 Pb at 2.98 and 3.24 Å and 1 Tl at 3.46 Å", "S2": "2 As at 2.32 and 2.33 Å (95° apart), 2 Pb at 3.22 and 3.32 Å and 1 Tl at 3.60 Å", "S3": "1 As at 2.26 Å, 2 Ag at 2.49 and 2.93 Å, 1 Pb at 3.01 Å and 2 Tl at 3.40 and 3.51 Å", "S4": "1 As at 2.24 Å, 1 Ag at 2.53 Å (As–S–Ag 92°), 2 Tl at 3.01 and 3.61 Å and 1 Pb at 3.19 Å", "S5": "1 As at 2.25 Å, 2 Pb at 2.82 and 2.97 Å and 1 Tl at 3.11 Å"}, "shortest_distances_of_other_pairs_Å": {"Ag–Ag": 3.42, "Pb–As": 3.63, "Ag–Pb": 3.81, "Tl–Ag": 3.89}, "lowest_mixture_of_other_formulas": [{"formula": "TlPbAs3S6", "space_group": "Fdd2", "share_of_atoms": 0.44, "formation_energy_eV_per_atom": -0.333, "structure_is_from": "the Materials Project"}, {"formula": "Tl3Ag3As2S6", "space_group": "P2_1/c", "share_of_atoms": 0.28, "formation_energy_eV_per_atom": -0.294, "structure_is_from": "the Materials Project"}, {"formula": "AgPbAsS3", "space_group": "P2_1/c", "share_of_atoms": 0.24, "formation_energy_eV_per_atom": -0.348, "structure_is_from": "the Materials Project"}, {"formula": "PbS", "space_group": "Fm-3m", "share_of_atoms": 0.04, "formation_energy_eV_per_atom": -0.671, "structure_is_from": "the Materials Project"}], "energy_above_that_mixture_meV_per_atom": -9}, "measured": ["Measured: density 5.8 g/cm³ (hatchite, calculated from X-ray cell)."], "notes_on_the_results": {"notes": ["Through its 7 S, Tl shares a face with 1 Pb, edges with 2 Tl, 2 Ag, 3 Pb and 1 As, and corners with 3 Ag, 1 Pb and 6 As. Through its 4 S, Ag shares edges with 2 Tl and 1 Ag, and corners with 3 Tl, 5 Pb and 4 As. Through its 8 S, Pb shares faces with 1 Tl, 1 Pb and 1 As, edges with 3 Tl, 1 Pb and 2 As, and corners with 1 Tl, 5 Ag and 3 As. Through its 3 S, As1 shares a face with 1 Pb, an edge with 1 Pb, and corners with 4 Tl, 2 Ag and 1 As (As–S–As 95°). Through its 3 S, As2 shares edges with 1 Tl and 1 Pb, and corners with 2 Tl, 2 Ag, 3 Pb and 1 As (As–S–As 95°).", "The formation energy is relative to hcp Tl, fcc Ag, fcc Pb, grey As and orthorhombic S₈.", "No moments survive from a start with parallel spins.", "The band gap is indirect, from the zone-boundary point k = (0.5, 0.5, 0) to a point near k = (0.31, 0.09, −0.14). The least direct gap lies at a point near k = (0.49, 0.19, −0.14). Here k is in the reciprocal axes of the conventional cell."], "on_the_method": {"known_error": "On compounds with a large volume per atom in our tests, it missed measured formation enthalpies by 0.06 eV per atom and volumes by 1.7% on average. Its competing phases and elements may have used any of our builds. Put on one zero, their energies agreed within 0.13 meV per atom in nine of ten, but about one magnetic run in fifty ended in another state."}}, "run_times": {"relaxation_and_ground_state": ["The learned potential PET-MAD, first guess at the structure, which DFT may not use (20 atoms): 12 s on 4 vCPUs (AMD EPYC).", "r²SCAN+rVV10 single point, 2 runs (20 atoms): 22 s (3×3×3 k-mesh, spin-polarised) and 22 s (18 k-points) on 4 vCPUs.", "r²SCAN+rVV10 relaxation (20 atoms, 3×3×3 k-mesh, 11 steps): 45 s on 4 vCPUs (AMD EPYC 9R45).", "r²SCAN+rVV10 relaxation (20 atoms, 80 k-points, 2 steps): 22 s on 16 vCPUs (Intel Xeon).", "r²SCAN+rVV10 single point with band energies, 3 runs (20 atoms, 3×3×3 k-mesh): from 21 s (bands at 15 k-points) to 54 s (bands at 94 k-points) on 4 vCPUs, summing to 1.9 min.", "r²SCAN+rVV10 single point with band energies (20 atoms, 3×3×3 k-mesh, bands at 89 k-points): 3 s on one H100 GPU.", "r²SCAN+rVV10+SOC single point with band energies (20 atoms, 18 k-points, bands at 14 k-points): 16 s on 16 vCPUs (AMD EPYC).", "Together these used 25 vCPU-minutes and 3 s of an H100."]}}